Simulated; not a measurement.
{"formula": "C10H6Br2O2S3", "space_group": "P-1", "property": "relaxed structure and formation energy", "method": {"name": "r²SCAN+rVV10", "program": "dft", "known_error": "On molecular and organic crystals with hydrogen in our tests, none with a Hubbard U, it put 14 formation energies 0.1 eV per atom below their measured enthalpies, and made volumes 5% too small, on average. Its competing phases and elements may have used any of our builds. Put on one zero, their energies agreed within 0.13 meV per atom in nine of ten, but about one magnetic run in fifty ended in another state."}, "notes": ["The hull is built from a list of measured and predicted phases of these elements, in the same method. Most of those were relaxed by a learned potential and then loosely by DFT, which in a few left the potential's cell as it was.", "The formation energy leaves out zero-point energy, which matters with so much hydrogen.", "The cohesive energy is relative to free atoms, and not to free molecules.", "An organic compound can lie far above the hull and still keep, since its bonds change only over high barriers.", "The groups are judged by their atoms' distances, and leave out bonds to metals.", "A label such as C1 counts that element's sites, in the structure's order.", "The formation energy is relative to graphite, H₂ molecules, O₂ molecules, orthorhombic S₈ and solid Br₂.", "Our list of phases has no other structure of this formula, so none was compared.", "In a crystal of molecules, the gap in r²SCAN+rVV10 was typically 35 to 45% narrower than by G₀W₀ in our tests."], "values": {"formation_energy_eV_per_atom": -0.066, "energy_above_hull_meV_per_atom": 294, "cohesive_energy_eV_per_atom": 4.8, "band_gap_eV": 2.81, "gap_is_direct": false, "least_direct_gap_eV": 2.82, "density_g_per_cm3": 2.24, "volume_Å3_per_atom": 13.36, "magnetic_order": "none", "covalent_groups_of_non_metals_per_formula_unit": {"C10H6Br2O2S3": 1}, "dimensions_of_bonding": 0, "is_polar": false, "nearest_neighbours_Å": {"C–H": 1.08, "C–C": 1.37, "O–S": 1.45, "C–S": 1.72, "C–Br": 1.87}, "neighbours": {"C1 and C10": "2 H at 1.09 Å (109 to 110° apart), 1 C at 1.49 Å and 1 S at 1.80 to 1.82 Å (C–C–S 114 to 118°)", "C2 and C5": "2 C at 1.38 to 1.43 Å (126° apart) and 1 S at 1.72 to 1.73 Å", "C3 and C7": "3 C at 1.38 to 1.49 Å", "C4 and C9": "1 C at 1.37 Å, 1 S at 1.72 Å and 1 Br at 1.87 Å", "C6 and C8": "1 H at 1.08 Å and 2 C at 1.37 to 1.42 Å (C–C–C 111 to 112°)", "H1, H2, H3, H4, H5 and H6": "1 C at 1.08 to 1.09 Å", "O1 and O2": "1 S at 1.45 Å", "S1 and S2": "2 C at 1.72 to 1.73 Å (91° apart)", "S3": "2 O at 1.45 Å (118° apart) and 2 C at 1.80 and 1.82 Å", "Br1 and Br2": "1 C at 1.87 Å"}, "lowest_mixture_of_other_formulas": [{"formula": "(H3O)Br", "space_group": "R3m", "share_of_atoms": 0.435, "formation_energy_eV_per_atom": -0.827, "structure_is_from": "the Materials Project"}, {"formula": "C", "share_of_atoms": 0.435}, {"formula": "S", "share_of_atoms": 0.13}], "energy_above_that_mixture_meV_per_atom": 294}, "measured": ["Measured at 100 K: a = 5.802 Å, b = 10.493 Å, c = 10.938 Å, α = 73.36°, β = 87.22° and γ = 79.60° (He et al., Chemical Science, 2020; COD 1558972). The relaxed volume is 2.0% smaller. In the measured cell, the relaxed fractional coordinates put every atom but H within 0.05 Å of its measured place, and every H within 0.15 Å. A measured place of H is often rough, above all where it was found with X-rays, which hardly see H and put it too near the atom that it is bonded to.", "Measured: volume 13.64 Å³/atom (100 K, diffraction)."], "structure": {"cell": {"a": 5.749, "b": 10.478, "c": 10.856, "alpha": 73.03, "beta": 88.05, "gamma": 79.47}, "sites": [["C", "2i", 0.0129, 0.2881, 0.1696], ["C", "2i", 0.0512, 0.4852, 0.7055], ["C", "2i", 0.0607, 0.7268, 0.6945], ["C", "2i", 0.0763, 0.2404, 0.8083], ["C", "2i", 0.0978, 0.6185, 0.643], ["C", "2i", 0.1297, 0.6866, 0.1623], ["C", "2i", 0.145, 0.5453, 0.2225], ["C", "2i", 0.1415, 0.8425, 0.613], ["C", "2i", 0.2393, 0.8194, 0.5033], ["C", "2i", 0.3514, 0.4376, 0.2202], ["H", "2i", 0.0152, 0.1952, 0.1427], ["H", "2i", 0.1044, 0.6279, 0.897], ["H", "2i", 0.1364, 0.936, 0.637], ["H", "2i", 0.2658, 0.7312, 0.1025], ["H", "2i", 0.3982, 0.3681, 0.3164], ["H", "2i", 0.5053, 0.4792, 0.176], ["O", "2i", 0.2879, 0.4071, 0.9904], ["O", "2i", 0.4831, 0.2074, 0.1628], ["S", "2i", 0.23, 0.6589, 0.4949], ["S", "2i", 0.2532, 0.3405, 0.7095], ["S", "2i", 0.3038, 0.329, 0.1251], ["Br", "2i", 0.1847, 0.0533, 0.8628], ["Br", "2i", 0.3754, 0.9387, 0.3702]], "relaxed_in": "r²SCAN+rVV10", "before_relaxation": {"source": "a measured one from the Crystallography Open Database", "space_group": "P-1", "cell": {"a": 5.802, "b": 10.493, "c": 10.938, "alpha": 73.36, "beta": 87.22, "gamma": 79.6}, "sites": [["C", "2i", 0.0121, 0.2902, 0.168], ["C", "2i", 0.0518, 0.4842, 0.7063], ["C", "2i", 0.0643, 0.725, 0.6956], ["C", "2i", 0.0745, 0.2404, 0.807], ["C", "2i", 0.1008, 0.6175, 0.6438], ["C", "2i", 0.1304, 0.687, 0.1636], ["C", "2i", 0.1433, 0.5455, 0.2229], ["C", "2i", 0.1439, 0.841, 0.6144], ["C", "2i", 0.2389, 0.8186, 0.5043], ["C", "2i", 0.3484, 0.4375, 0.219], ["H", "2i", 0.003, 0.205, 0.148], ["H", "2i", 0.1025, 0.6377, 0.8877], ["H", "2i", 0.1321, 0.9242, 0.6345], ["H", "2i", 0.249, 0.7257, 0.1105], ["H", "2i", 0.3882, 0.3815, 0.3074], ["H", "2i", 0.4848, 0.4807, 0.184], ["O", "2i", 0.2914, 0.4052, 0.9924], ["O", "2i", 0.4748, 0.2085, 0.1634], ["S", "2i", 0.2301, 0.6581, 0.4954], ["S", "2i", 0.2526, 0.3404, 0.709], ["S", "2i", 0.3014, 0.3292, 0.1257], ["Br", "2i", 0.1793, 0.0547, 0.8606], ["Br", "2i", 0.3715, 0.9382, 0.3713]]}}, "notes_on_the_results": {"notes": ["DFT reaches this structure both by itself and after a learned potential has taken the relaxation's first steps. No distortion of lower symmetry was looked for, except any that an order of spins or orbitals brings, so the crystal may be unstable against one.", "The strongest bonds, judged by their lengths, form separate C₁₀H₆O₂S₃Br₂ groups, and the shortest contact between those is H–O at 2.28 Å. Between atoms other than H it is O–Br at 3.11 Å.", "No moments survive from a start with parallel spins.", "The band gap is indirect, from a point near k = (−0.44, 0.23, 0.03) to a point near k = (0.38, −0.21, 0.2). At their nearest, the two edges' k-points lie 0.15 Å⁻¹ apart. The least direct gap lies at a point near k = (0.39, −0.27, 0.11). Here k is in the reciprocal axes of the conventional cell."]}, "run_times": {"relaxation_and_ground_state": ["The learned potential PET-MAD, first guess at the structure, which DFT may not use (46 atoms): 37 s on 4 vCPUs (AMD EPYC).", "r²SCAN+rVV10 single point, 2 runs (46 atoms, 16 k-points, spin-polarised): 17 to 22 s each on 16 vCPUs (AMD EPYC).", "r²SCAN+rVV10 relaxation, 5 runs (46 atoms): from 8 s (16 k-points, 2 steps) to 42 s (16 k-points, 14 steps) on 16 vCPUs (AMD EPYC), summing to 1.8 min.", "r²SCAN+rVV10 single point with band energies, 3 runs (46 atoms, 16 k-points): from 12 s (bands at 30 k-points) to 33 s (bands at 81 k-points) on 16 vCPUs (AMD EPYC), summing to 60 s.", "Together these used 58 vCPU-minutes."]}}